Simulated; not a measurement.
{"material": "amorphous Ga₄₂Si₃₀W₂₀In₈ oxide", "nominal_atomic_percent": {"Ga": 14.24, "In": 2.71, "O": 66.1, "Si": 10.17, "W": 6.78}, "how_its_cells_were_made": "The learned potential PET-MAD-S 1.6 cooled 6 melts of about 102 atoms (starting temperature 3400 to 4000 K) at 76 to 87 K/ps, with its pressure corrected to DFT's, to 45% of their starting temperature, and then to 300 K in a few ps. VASP, in r²SCAN+rVV10 without spin, then relaxed each glass's atoms and volume at 0 K. Springs kept the hot anions from pairing. So fast a quench leaves more disorder than a real glass has, and the composition may really crystallise or unmix.", "cell": "Number 4 of 6. One cell's values scatter about the glass's.", "atoms_in_the_cell": {"Ga": 15, "In": 3, "O": 68, "Si": 10, "W": 7}, "structure": {"method": "A learned potential's quench, last relaxed in r²SCAN+rVV10 by our DFT code.", "cubic_cell_side_angstrom": 11.485, "positions_angstrom": {"Ga": [[8.97, 4.78, 8.88], [4.97, 0.46, 1.53], [4.92, 8.92, 10.04], [6.59, 1.69, 7.01], [6.44, 4.99, 6.9], [10.44, 9.35, 3.87], [3.6, 3.04, 2.97], [8.3, 7.8, 8.61], [2.23, 5.19, 1.25], [0.29, 3.01, 7.92], [9.62, 3.14, 2.46], [5.6, 4.68, 9.63], [6.37, 9.09, 1.8], [11.41, 7.45, 8.48], [0.37, 0.76, 10.14]], "In": [[8.51, 10.31, 5.87], [5.04, 11.33, 4.39], [9.59, 6.59, 5.83]], "O": [[4.89, 5.54, 8.12], [4.37, 8.07, 8.56], [3.29, 10.38, 4.98], [10.02, 10.58, 7.28], [8.25, 2.31, 6.53], [10.08, 3.83, 7.75], [0.1, 1.39, 8.54], [3.22, 8.97, 10.88], [5.75, 10.38, 9.33], [7.44, 9.01, 7.58], [7.1, 11.36, 7.08], [5.15, 10.29, 2.39], [5.53, 3.37, 6.85], [2.8, 6.7, 6.95], [3.53, 1.07, 8.65], [5.03, 1.24, 5.95], [11.01, 10.6, 9.97], [1.4, 6.68, 1.8], [6.5, 7.67, 3.03], [0.16, 6.88, 6.73], [10.79, 8.23, 2.55], [9.3, 8.44, 5.12], [1.57, 4.94, 5.4], [6.79, 0.89, 1.47], [6.36, 1.53, 8.88], [7.1, 0.48, 4.07], [1.26, 8.76, 8.89], [7.16, 4.51, 8.61], [4.6, 3.22, 10.13], [8.75, 4.52, 1.77], [3.62, 4.65, 2.13], [11.4, 3.42, 2.26], [8.11, 4.79, 5.97], [1.84, 11.19, 10.67], [0.15, 6.11, 9.62], [1.86, 2.77, 3.8], [7.93, 6.74, 0.67], [6.24, 6.59, 5.86], [0.56, 9.85, 4.64], [10.49, 6.37, 0.77], [2.8, 6.17, 9.56], [9.15, 6.38, 7.89], [1.53, 4.12, 8.55], [9.32, 1.34, 1.96], [0.65, 0.45, 2.62], [4.07, 7.96, 4.42], [9.32, 10.8, 3.97], [4.58, 3.56, 4.46], [8.39, 10.61, 9.38], [6.99, 7.36, 9.72], [10.31, 4.92, 4.98], [4.38, 1.31, 2.99], [9.97, 8.55, 8.98], [6.27, 9.52, 5.13], [5.66, 5.66, 11.14], [5.82, 8.3, 0.2], [2.8, 2.78, 6.24], [9.33, 2.64, 4.22], [1.58, 4.53, 11.21], [7.97, 10.0, 1.8], [0.1, 1.68, 0.16], [0.13, 2.83, 6.0], [9.07, 4.84, 10.65], [1.65, 7.43, 4.7], [0.49, 8.55, 0.22], [2.61, 2.19, 1.35], [4.55, 0.47, 11.27], [2.3, 9.32, 2.53]], "Si": [[9.1, 5.57, 0.6], [6.64, 6.91, 11.22], [1.49, 5.19, 9.76], [0.04, 7.41, 1.41], [7.08, 10.4, 8.42], [1.56, 6.43, 5.96], [4.38, 2.77, 5.82], [1.57, 3.31, 5.28], [3.7, 6.65, 8.3], [9.91, 10.24, 8.83]], "W": [[0.9, 1.93, 1.78], [2.18, 9.19, 4.22], [5.78, 7.87, 4.67], [9.5, 3.47, 5.8], [4.77, 1.46, 9.75], [1.54, 9.43, 10.53], [8.06, 0.2, 2.56]]}}, "density": {"method": "The volume that VASP's r²SCAN+rVV10 gave after the learned potential's quench.", "known_error": "It was 4% from the measured density (root mean square) in 45 oxide glasses and dense films.", "g_per_cm3": 4.43}, "thermal_conductivity": {"method": "Calculated by the harmonic theory of Allen and Feldman, in r²SCAN+rVV10 without spin, by our plane-wave PAW DFT code. That relaxed the cell's atoms again at its volume, to 0.003 eV/Å, and found its force constants by perturbation theory, at 500 eV and Γ. They were interpolated to 4×4×4 wavevectors, with the long-ranged forces of the Born charges. A mode's diffusivity sums its couplings to the others by the heat flux, and we gave that sum's delta function a Gaussian's standard deviation of 1.1 meV, which is four spacings of the lower half of the modes. The modes have Bose–Einstein statistics, and the structure is frozen at every temperature. Anharmonicity, the long free paths of sound waves, any electrons' heat and a film's interfaces are left out.", "known_error": "It usually reads low, and it failed its check on films. For about 55 bulk oxide glasses at room temperature, it gave a median 0.8 of the measured value, and 0.65 to 1.1 for eight in ten. About a quarter of those were measured as diffusivities, which we multiplied by our own heat capacities. For 19 oxide and nitride films the median was 0.8 too, but that range was 0.5 to 1.6, and it predicted the changes between one laboratory's films no better than assuming none. In–Zn and In–Ga–Zn oxides read 0.45 to 0.75, and no oxide of Hf or Zr could be checked. Other temperatures are nearly unchecked, and the cold values can be much lower still, as Si₃N₄'s was at 100 K.", "at_300_k_w_per_m_k": 0.5, "along_x_y_and_z_at_300_k_w_per_m_k": [0.511, 0.514, 0.475], "by_temperature_w_per_m_k": {"100 K": 0.309, "150 K": 0.387, "200 K": 0.437, "250 K": 0.473, "300 K": 0.5, "400 K": 0.538, "500 K": 0.561, "600 K": 0.577}}, "dielectric_response": {"method": "Perturbation theory in r²SCAN+rVV10 by our DFT code, on a shifted 2×2×2 mesh, with the ions' part from the harmonic modes at Γ. One soft mode can dominate that part in a cell.", "known_error": "These weren't themselves checked against measurements. In 356 oxide cells both constants were a median 2% above those of a method in VASP, whose static constant erred by about 25% against measured oxides. That one was 1.6 to 1.8 times too high for five of nine films with much La or Zr, and only 0.4 to 0.6 of the four highest measured constants, those of Nb₂O₅, SrTa₂O₆, LaLuO₃ and a bismuth borate.", "electronic_dielectric_constant": 2.93, "static_dielectric_constant": 7.65, "mean_born_charges_e": {"Ga": 2.96, "In": 3.19, "O": -1.76, "Si": 3.35, "W": 4.58}}, "run_times": ["r²SCAN+rVV10 relaxation, perturbation theory with a field and Allen–Feldman sums in our DFT code (103 atoms): 685 s on 16 vCPUs (AMD EPYC)."]}